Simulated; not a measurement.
{"formula": "BaPdPtGa3", "space_group": "Cmcm", "property": "plasma frequency and Fermi velocity", "method": {"name": "r²SCAN", "program": "The DFT code and BoltzTraP2 26.3.1", "known_error": "In our tests on 28 metals, its plasma frequencies missed the measured ones by 13% in the median and were mostly too high, most of all in the magnets Fe and FeSn, at 1.7 and 2.6 times the measured."}, "notes": ["BoltzTraP2 interpolated the bands from 342 irreducible k-points. The sums over the Fermi surface are at 300 K, without spin–orbit coupling. The plasma frequency is Drude's, unscreened. All electrons are taken to have one mean free path λ, which isn't calculated. Correlations that make electrons heavier are left out."], "values": {"plasma_frequency_eV": 2.86, "rms_fermi_velocity_1e5_m_per_s": 4.06, "resistivity_times_mean_free_path_1e-16_ohm_m2": 26.3, "lowest_plasma_frequency_eV": 2.34, "highest_plasma_frequency_eV": 3.36, "resistivity_times_mean_free_path_along_best_axis_1e-16_ohm_m2": 20.6, "resistivity_times_mean_free_path_along_worst_axis_1e-16_ohm_m2": 36.9}, "structure": {"cell": {"a": 6.494, "b": 12.275, "c": 6.921}, "sites": [["Ba", "4c", 0, 0.2451, 0.25], ["Pd", "4c", 0, 0.9696, 0.25], ["Pt", "4c", 0, 0.5908, 0.25], ["Ga", "4c", 0, 0.78, 0.25], ["Ga", "8e", 0.2797, 0, 0]], "relaxed_in": "r²SCAN", "starting_structure": "a calculated one from the Alexandria database"}, "ground_state": {"method": "r²SCAN", "program": "dft", "energy_above_hull_meV_per_atom": 100, "magnetic_order": "none"}, "notes_on_the_results": {"notes": ["The plasma frequency is 3.36 eV along b, 2.79 along a and 2.34 along c, with a root mean square of 2.86. On their own k-mesh, these sums have 0.44 states per eV and atom at the Fermi level.", "The resistivity times λ is 20.6 × 10⁻¹⁶ Ω m² along b, 25.9 along a and 36.9 along c, with a harmonic mean of 26.3."]}, "run_times": {"this_property": ["r²SCAN single point with band energies, 5 runs (12 atoms, 180 k-points): from 20 s (bands at 137 k-points) to 37 s (bands at 320 k-points) on 16 vCPUs (Intel Xeon), summing to 2.5 min.", "BoltzTraP2, band interpolation and Boltzmann transport, 3 runs (12 atoms, 6 bands): from 3 s (60 irreducible k-points) to 3 s (342 irreducible k-points) on 4 vCPUs (AMD EPYC), summing to 9 s.", "Together these used 40 vCPU-minutes."]}}